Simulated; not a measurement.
{"material": "OsB₂ on 3C-SiC(001)", "family": "contacts to silicon carbide", "design": {"semiconductor": "3C-SiC", "face": "(001)", "contact": "OsB2"}, "name": "OsB₂ on 3C-SiC(001)", "semiconductor": "3C-SiC", "semiconductor_face": "(001)", "contact": "OsB2", "contact_structure": "relaxed from COD 1510804", "contact_space_group": "Pmmn", "spin": "none, so any magnetic order is left out", "terminating_element": null, "segregated_element": null, "method": "Periodic cells of alternating semiconductor and contact, each with two interfaces and its own orientation of the contact, which takes the strain. The learned potential PET-MAD chose each cell's endings and arrangement. Our DFT code then relaxed all but the semiconductor's middle in r²SCAN (PAW, 480 eV). A barrier joins r²SCAN's Fermi level to the bulk's HSE06 band edges through the electrostatic potential in that middle, with spin–orbit coupling in the valence edge. It and the interface energy are means of the cell's two interfaces. The interface energy is against the bulk semiconductor and the strained contact, whose strain energy is the learned potential's, at the chemical potentials given, which are in the middle of any range that is left free, and against the pure element for any added atoms. That with no reservoir has each cell at the potentials that favour it least, of those that the two crystals allow. A relaxation has settled once its forces are under 0.12 eV/Å and the next step promises under 0.03 eV, or once they are under 0.35 eV/Å and two steps have gained under 0.03 eV.", "check_against_measurements": {"summary": "This method failed its comparison with measurements on such contacts. Against 8 published barriers of cleanly laid or reacted contacts on bare 6H-SiC, it was 0.39 eV off (root mean square), and 0.18 eV too high on average. Seven more, on oxygen-covered 3C-SiC, were 0.71 eV too low. Over all 15, the difference between two contacts was 0.51 eV off, which is worse than the 0.41 eV of predicting none, and had the right sign in only 12 of 23 pairs that differ by 0.2 eV or more. Most compounds, and interface energies, are unchecked. The calculated gaps are 0.11 to 0.14 eV under the measured ones in Hara's thesis (Kyoto University). So these values are this method's, and aren't known to be a real contact's.", "properties": {}}, "notes": ["with one cell, the barrier is that of the arrangement found, and another search could give a different one", "every interface is clean and at 0 K; the search lets the outer 3 to 4 Å of each crystal mix, which for a reactive metal can take up most or all of the contact, as that may be only 11 Å thick", "the search is short and can miss the lowest arrangement, and the barriers have no image lowering or band bending", "the k-mesh is shifted to leave out the zone's centre, so states at a band's very edge aren't sampled; a negative barrier means that the Fermi level lies in the band, and its size is rough", "VASP supplied the band edges' small steps from the k-mesh to the true extrema, and the spin–orbit shift"], "electron_barrier_eV": 0.5, "hole_barrier_eV": 1.72, "hse06_band_gap_eV": 2.22, "interface_energy_J_per_m2": 2.44, "interface_energy_with_no_reservoir_J_per_m2": 2.86, "values_are": "means over the cells", "cells_without_a_result": 0, "barrier_standard_error_eV": 0.27, "barrier_standard_error_is": "from the 0.27 eV by which such a contact's cells usually scatter", "chemical_potentials_against_the_elements_eV": {"Si": -0.36, "C": -0.36, "Os": -0.35, "B": -0.17}, "cells": [{"contact_face": "(101)", "contact_strains_percent": [3.9, -2.4], "area_angstrom2": 47.4, "formula": "C55B36Os20Si60", "electron_barrier_eV": 0.5, "hole_barrier_eV": 1.72, "interface_energy_J_per_m2": 2.44, "rough_electron_barriers_at_the_semiconductors_upper_and_lower_faces_from_the_field_in_its_middle_eV": [0.45, 0.55], "k_mesh": [4, 4, 1], "largest_force_eV_per_angstrom": 0.077, "relaxation_settled": true, "thickest_mixed_layer_angstrom": 0.0, "contact_atoms": 56, "contact_atoms_over_3.6_angstrom_from_the_semiconductors": 33, "structure_from_the_learned_potential": {"lattice_angstrom": [[3.079, 6.157, 0.0], [-6.157, 3.079, 0.0], [-0.118, 3.213, 37.496]], "species": ["Os", "Os", "B", "B", "B", "B", "B", "B", "B", "B", "Os", "Os", "Os", "Os", "B", "B", "Si", "Si", "Si", "Si", "Si", "C", "C", "C", "C", "C", "Si", "Si", "Si", "Si", "Si", "C", "C", "C", "C", "C", "Si", "Si", "Si", "Si", "Si", "C", "C", "C", "C", "C", "Si", "Si", "Si", "Si", "Si", "C", "C", "C", "C", "C", "Si", "Si", "Si", "Si", "Si", "C", "C", "C", "C", "C", "Si", "Si", "Si", "Si", "Si", "C", "C", "C", "C", "C", "Si", "Si", "Si", "Si", "Si", "C", "C", "C", "C", "C", "Si", "Si", "Si", "Si", "Si", "C", "C", "C", "C", "C", "Si", "Si", "Si", "Si", "Si", "C", "C", "C", "C", "C", "Si", "Si", "Si", "Si", "Si", "C", "C", "C", "C", "C", "Si", "Si", "Si", "Si", "Si", "C", "C", "C", "C", "C", "Si", "Si", "Si", "Si", "Si", "B", "B", "Os", "Os", "Os", "Os", "B", "B", "B", "B", "B", "B", "B", "B", "Os", "Os", "Os", "Os", "B", "B", "B", "B", "B", "B", "B", "B", "Os", "Os", "Os", "Os", "B", "B", "B", "B", "B", "B", "B", "B", "Os", "Os"], "cartesian_positions_angstrom": [[-5.298, 4.645, -16.868], [-0.651, 6.143, -16.652], [-1.617, 4.24, -16.056], [-3.381, 3.734, -16.052], [1.214, 5.158, -15.958], [-3.16, 8.93, -15.942], [1.267, 3.316, -15.506], [-0.666, 2.595, -15.463], [-3.39, 1.929, -15.359], [-2.095, 7.502, -15.274], [-2.842, 5.575, -14.846], [1.462, 6.93, -14.648], [-0.222, 4.42, -14.472], [-4.784, 3.395, -14.463], [-4.683, 5.836, -13.841], [-1.438, 2.788, -13.787], [-3.122, 3.082, -12.63], [0.176, 6.162, -12.636], [-0.063, 0.068, -12.589], [-3.147, 6.121, -12.519], [0.166, 3.09, -12.369], [-0.051, 7.684, -11.51], [-3.098, 7.713, -11.5], [-3.063, 4.596, -11.437], [-0.029, 1.524, -11.38], [0.057, 4.668, -11.386], [-1.552, 7.696, -10.393], [-1.527, 4.633, -10.356], [-1.582, 1.548, -10.358], [-4.605, 4.605, -10.338], [1.568, 4.641, -10.322], [-1.548, 6.172, -9.273], [-1.548, 3.087, -9.27], [-4.619, 3.064, -9.267], [-4.607, 6.159, -9.259], [1.54, 6.177, -9.25], [-0.001, 3.081, -8.178], [-0.007, 6.165, -8.172], [-3.08, 3.079, -8.171], [-3.074, 6.162, -8.166], [-6.154, 3.086, -8.167], [-0.006, 4.621, -7.087], [-3.079, 4.619, -7.082], [-0.001, 7.7, -7.079], [-3.08, 7.702, -7.079], [0.004, 1.546, -7.081], [1.536, 4.62, -5.993], [-1.54, 4.618, -5.99], [-1.538, 1.54, -5.99], [-4.616, 4.622, -5.989], [-1.54, 7.699, -5.988], [-4.618, 3.082, -4.9], [1.539, 3.082, -4.901], [1.539, 6.158, -4.902], [-1.539, 3.079, -4.901], [-1.54, 6.158, -4.901], [0.0, 6.157, -3.81], [-3.079, 3.079, -3.81], [-3.079, 6.157, -3.81], [0.0, 0.0, -3.81], [0.0, 3.079, -3.81], [-3.079, 1.539, -2.721], [-3.079, 4.618, -2.721], [-3.079, 7.696, -2.721], [0.0, 1.539, -2.721], [0.0, 4.618, -2.721], [1.539, 4.618, -1.633], [-1.539, 1.539, -1.633], [-1.539, 4.618, -1.633], [-1.539, 7.696, -1.633], [-4.618, 4.618, -1.633], [1.539, 6.157, -0.544], [-1.539, 3.079, -0.544], [-1.539, 6.157, -0.544], [-4.618, 3.079, -0.544], [1.539, 3.079, -0.544], [-3.079, 6.157, 0.544], [0.0, 0.0, 0.544], [0.0, 3.079, 0.544], [0.0, 6.157, 0.544], [-3.079, 3.079, 0.544], [-3.079, 7.696, 1.633], [0.0, 1.539, 1.633], [0.0, 4.618, 1.633], [-3.079, 1.539, 1.633], [-3.079, 4.618, 1.633], [-1.539, 4.618, 2.721], [-1.539, 7.696, 2.721], [-4.618, 4.618, 2.721], [1.539, 4.618, 2.721], [-1.539, 1.539, 2.721], [-1.539, 6.157, 3.81], [-4.618, 3.079, 3.81], [1.539, 3.079, 3.81], [1.539, 6.157, 3.81], [-1.539, 3.079, 3.81], [-0.0, 3.08, 4.902], [-0.0, 6.154, 4.899], [-3.077, 3.074, 4.899], [-3.08, 6.154, 4.896], [0.002, 0.002, 4.895], [-3.079, 7.697, 5.978], [-3.078, 4.613, 5.989], [0.005, 7.69, 5.992], [0.004, 1.539, 5.993], [-0.005, 4.62, 5.998], [-1.545, 7.686, 7.066], [1.547, 4.628, 7.073], [-4.611, 4.616, 7.08], [-1.532, 1.529, 7.085], [-1.55, 4.612, 7.088], [-4.633, 3.055, 8.155], [-4.592, 6.178, 8.156], [-1.552, 6.162, 8.175], [-1.542, 3.061, 8.179], [1.546, 6.15, 8.196], [0.038, 3.085, 9.223], [-3.115, 3.037, 9.245], [-0.019, 6.145, 9.257], [-3.081, 6.184, 9.29], [-6.134, 3.074, 9.29], [-3.108, 4.59, 10.254], [0.07, 1.574, 10.305], [0.011, 4.605, 10.336], [-0.061, 7.638, 10.381], [-3.065, 7.732, 10.483], [-1.512, 1.636, 11.263], [-1.582, 4.48, 11.303], [1.47, 4.735, 11.512], [-4.551, 4.634, 11.483], [-1.527, 7.644, 11.711], [-2.062, 2.999, 12.718], [-4.111, 6.225, 12.752], [-2.093, 5.484, 13.372], [-0.734, 1.097, 13.401], [-4.099, 3.206, 13.462], [0.845, 4.699, 13.824], [-1.705, 7.462, 14.24], [-0.14, 2.866, 14.371], [-3.496, 6.788, 14.388], [-2.103, 2.333, 14.374], [-5.294, 4.449, 14.876], [1.085, 6.608, 14.879], [-0.665, 5.994, 14.89], [-3.484, 4.953, 14.958], [-3.14, 8.725, 15.588], [-1.551, 4.104, 15.726], [1.294, 3.129, 16.097], [-3.393, 1.713, 15.95], [-3.006, 5.288, 16.784], [1.59, 6.883, 16.704], [0.34, 1.288, 16.759], [-1.195, 5.968, 16.734], [-2.95, 3.499, 17.316], [1.664, 5.07, 17.257], [-4.788, 2.909, 17.278], [-0.138, 4.459, 17.308], [-2.622, 7.193, 18.008], [-1.074, 2.545, 18.05], [-4.38, 4.696, 18.432], [0.249, 6.334, 18.314], [-2.499, 3.757, 19.137], [2.12, 5.362, 19.082], [-5.298, 2.846, 19.148], [-0.692, 4.407, 19.094], [-2.438, 1.979, 19.69], [-3.996, 6.606, 19.633], [-1.18, 7.525, 19.659], [0.34, 2.911, 19.678], [-2.162, 5.612, 20.37], [-0.558, 1.049, 20.413]]}, "structure_relaxed_in_r2scan": {"lattice_angstrom": [[3.079, 6.157, 0.0], [-6.157, 3.079, 0.0], [-0.139, 3.311, 37.421]], "species": ["Os", "Os", "B", "B", "B", "B", "B", "B", "B", "B", "Os", "Os", "Os", "Os", "B", "B", "Si", "Si", "Si", "Si", "Si", "C", "C", "C", "C", "C", "Si", "Si", "Si", "Si", "Si", "C", "C", "C", "C", "C", "Si", "Si", "Si", "Si", "Si", "C", "C", "C", "C", "C", "Si", "Si", "Si", "Si", "Si", "C", "C", "C", "C", "C", "Si", "Si", "Si", "Si", "Si", "C", "C", "C", "C", "C", "Si", "Si", "Si", "Si", "Si", "C", "C", "C", "C", "C", "Si", "Si", "Si", "Si", "Si", "C", "C", "C", "C", "C", "Si", "Si", "Si", "Si", "Si", "C", "C", "C", "C", "C", "Si", "Si", "Si", "Si", "Si", "C", "C", "C", "C", "C", "Si", "Si", "Si", "Si", "Si", "C", "C", "C", "C", "C", "Si", "Si", "Si", "Si", "Si", "C", "C", "C", "C", "C", "Si", "Si", "Si", "Si", "Si", "B", "B", "Os", "Os", "Os", "Os", "B", "B", "B", "B", "B", "B", "B", "B", "Os", "Os", "Os", "Os", "B", "B", "B", "B", "B", "B", "B", "B", "Os", "Os", "Os", "Os", "B", "B", "B", "B", "B", "B", "B", "B", "Os", "Os"], "cartesian_positions_angstrom": [[-5.27, 4.601, -16.834], [-0.643, 6.082, -16.582], [-1.604, 4.149, -16.024], [-3.368, 3.619, -16.024], [1.226, 5.082, -15.894], [-3.147, 8.836, -15.906], [1.261, 3.253, -15.469], [-0.674, 2.536, -15.402], [-3.391, 1.852, -15.271], [-2.083, 7.433, -15.22], [-2.875, 5.501, -14.896], [1.451, 6.852, -14.628], [-0.228, 4.367, -14.426], [-4.802, 3.369, -14.465], [-4.658, 5.764, -13.798], [-1.46, 2.716, -13.758], [-3.123, 3.054, -12.613], [0.161, 6.148, -12.622], [-0.03, 0.063, -12.574], [-3.12, 6.101, -12.526], [0.179, 3.084, -12.35], [-0.049, 7.666, -11.488], [-3.092, 7.7, -11.496], [-3.062, 4.581, -11.428], [-0.019, 1.518, -11.366], [0.062, 4.657, -11.368], [-1.549, 7.684, -10.38], [-1.528, 4.618, -10.348], [-1.576, 1.536, -10.346], [-4.596, 4.595, -10.324], [1.578, 4.629, -10.31], [-1.548, 6.158, -9.263], [-1.546, 3.075, -9.26], [-4.618, 3.055, -9.256], [-4.602, 6.148, -9.249], [1.55, 6.166, -9.24], [0.002, 3.073, -8.171], [-0.003, 6.158, -8.172], [-3.079, 3.072, -8.166], [-3.072, 6.154, -8.158], [-6.15, 3.082, -8.158], [-0.005, 4.616, -7.084], [-3.081, 4.61, -7.075], [0.004, 7.692, -7.075], [-3.078, 7.696, -7.072], [0.006, 1.54, -7.073], [1.536, 4.618, -5.99], [-1.54, 4.614, -5.989], [-1.535, 1.538, -5.987], [-4.616, 4.62, -5.983], [-1.537, 7.695, -5.986], [-4.618, 3.077, -4.898], [1.539, 3.081, -4.897], [1.539, 6.155, -4.899], [-1.539, 3.076, -4.898], [-1.539, 6.154, -4.899], [0.0, 6.157, -3.81], [-3.079, 3.079, -3.81], [-3.079, 6.157, -3.81], [0.0, 0.0, -3.81], [0.0, 3.079, -3.81], [-3.079, 1.539, -2.721], [-3.079, 4.618, -2.721], [-3.079, 7.696, -2.721], [0.0, 1.539, -2.721], [0.0, 4.618, -2.721], [1.539, 4.618, -1.633], [-1.539, 1.539, -1.633], [-1.539, 4.618, -1.633], [-1.539, 7.696, -1.633], [-4.618, 4.618, -1.633], [1.539, 6.157, -0.544], [-1.539, 3.079, -0.544], [-1.539, 6.157, -0.544], [-4.618, 3.079, -0.544], [1.539, 3.079, -0.544], [-3.079, 6.157, 0.544], [0.0, 0.0, 0.544], [0.0, 3.079, 0.544], [0.0, 6.157, 0.544], [-3.079, 3.079, 0.544], [-3.079, 7.696, 1.633], [0.0, 1.539, 1.633], [0.0, 4.618, 1.633], [-3.079, 1.539, 1.633], [-3.079, 4.618, 1.633], [-1.539, 4.618, 2.721], [-1.539, 7.696, 2.721], [-4.618, 4.618, 2.721], [1.539, 4.618, 2.721], [-1.539, 1.539, 2.721], [-1.539, 6.157, 3.81], [-4.618, 3.079, 3.81], [1.539, 3.079, 3.81], [1.539, 6.157, 3.81], [-1.539, 3.079, 3.81], [-0.001, 3.08, 4.902], [-0.001, 6.156, 4.898], [-3.077, 3.077, 4.899], [-3.08, 6.158, 4.896], [0.002, 0.004, 4.895], [-3.078, 7.7, 5.976], [-3.077, 4.615, 5.988], [0.004, 7.692, 5.988], [0.003, 1.539, 5.993], [-0.003, 4.62, 5.995], [-1.544, 7.692, 7.065], [1.548, 4.632, 7.069], [-4.611, 4.62, 7.078], [-1.534, 1.533, 7.083], [-1.549, 4.619, 7.086], [-4.634, 3.058, 8.152], [-4.591, 6.183, 8.146], [-1.552, 6.168, 8.172], [-1.545, 3.066, 8.172], [1.549, 6.154, 8.188], [0.039, 3.096, 9.203], [-3.118, 3.05, 9.24], [-0.015, 6.156, 9.249], [-3.083, 6.192, 9.286], [-6.137, 3.079, 9.289], [-3.112, 4.6, 10.249], [0.077, 1.59, 10.288], [0.005, 4.606, 10.315], [-0.052, 7.645, 10.379], [-3.068, 7.739, 10.485], [-1.502, 1.695, 11.256], [-1.585, 4.504, 11.289], [1.46, 4.731, 11.503], [-4.548, 4.666, 11.473], [-1.52, 7.653, 11.708], [-2.015, 3.042, 12.703], [-4.108, 6.216, 12.741], [-2.07, 5.502, 13.363], [-0.719, 1.126, 13.38], [-4.093, 3.259, 13.483], [0.886, 4.78, 13.832], [-1.692, 7.49, 14.182], [-0.185, 2.95, 14.296], [-3.492, 6.824, 14.331], [-2.083, 2.367, 14.355], [-5.293, 4.535, 14.838], [1.08, 6.674, 14.874], [-0.649, 6.04, 14.857], [-3.494, 5.028, 14.927], [-3.116, 8.784, 15.517], [-1.557, 4.139, 15.704], [1.295, 3.176, 16.081], [-3.406, 1.766, 15.919], [-2.998, 5.333, 16.765], [1.604, 6.915, 16.668], [0.338, 1.335, 16.721], [-1.192, 6.007, 16.701], [-2.958, 3.552, 17.284], [1.669, 5.123, 17.218], [-4.787, 2.967, 17.245], [-0.134, 4.525, 17.266], [-2.615, 7.229, 17.968], [-1.076, 2.591, 18.01], [-4.39, 4.754, 18.413], [0.263, 6.392, 18.274], [-2.502, 3.792, 19.105], [2.132, 5.39, 19.041], [-5.304, 2.878, 19.114], [-0.684, 4.449, 19.053], [-2.458, 2.031, 19.652], [-4.002, 6.645, 19.591], [-1.179, 7.573, 19.626], [0.326, 2.964, 19.631], [-2.162, 5.633, 20.323], [-0.581, 1.107, 20.356]]}}], "notes_on_the_results": {"notes": ["the search could add or remove atoms at the chemical potentials given, as if from a reservoir, and the interface energy includes what that gained; had the two crystals been their only source, with pure elements left over, the same cells would give 2.86 J/m², or less if those elements reacted in turn"]}, "run_times": ["structure search with the learned potential PET-MAD, 2 runs (171 to 195 atoms): 865 to 1,306 s each on 16 vCPUs (AMD EPYC, Intel Xeon).", "r²SCAN relaxation in our DFT code (171 atoms): 150 s on 16 vCPUs (AMD EPYC).", "r²SCAN single point in our DFT code (171 atoms): 333 s on 16 vCPUs (Intel Xeon)."]}